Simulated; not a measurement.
{"step": "TiCpNCl2* → TiNCl2* + (Cp)*", "abbreviations": {"Cp": "cyclopentadienyl, C5H5"}, "face": "TiN(100)", "about": "Part of a network of reactions for the thermal atomic layer deposition of TiN on itself. The slab was cut from the crystal at rev-vdW-DF2's lattice (a = 4.230 Å), and is 6.4 Å thick, with its lowest 50% of atoms held and N and Ti outermost. In rev-vdW-DF2 it had the lowest surface energy of 6 endings with the film's own formula, of 6 low-index faces that aren't polar, each in its smallest cell. In rev-vdW-DF2's tests of this slab with Cl, CO and an adatom, a finer k-mesh than the energies' moved an energy of adsorption by up to 0.03 eV (1.4%), a wider cell (where the site was the same) by 0.010 eV (0.5%), and more held layers by 0.12 eV (6.2%), where the percentages are of those energies' mean size. Its low work function can bring the program's warning of density in the vacuum, but 7.5 Å more vacuum moved the energies of NH₃, NH₂ and Br by under 0.001 eV (0.1% of their binding). Vibrations are taken on a rigid slab, so by the reduced mass the stretch of a bond to one of its N, other than H's, can be a quarter or more too low.", "method": "Plane-wave PAW DFT in our DFT code. rev-vdW-DF2 made the structures and vibrations, from starts that learned potentials proposed, and r²SCAN+rVV10, optB88-vdW and RPBE are single points on those structures. optB88-vdW is close kin to rev-vdW-DF2, so their agreement shows little, and RPBE has no dispersion, so it binds large fragments too weakly. A star marks what is adsorbed. Each fragment is alone in its cell on a clean face, where a film that grows is crowded and rough. Energies are electronic, with no zero-point energy unless they say so. The slab is Ti48N48, with its lowest 48 atoms held, in a cell of 1.07 nm² by 25 Å, with a dipole correction. Its k-mesh is 2×2 shifted for structures and 3×3 for energies, which are extrapolated from a Gaussian smearing of 0.2 eV. Each energy had a search for lower electronic states. rev-vdW-DF2's also tested for a magnet, and the other methods have spin only where it found one. Wavenumbers are with the slab held still, so by the reduced mass the stretch of a bond to one of its atoms is too low, by up to about half where that atom is much the lighter. Reactants and products are each at their lowest found, and apart, from runs that aren't among those timed here. Atoms count as bonded within 1.22 times the sum of their covalent radii plus 0.1 Å, and hollows of different stacking aren't told apart.", "search": "The learned potential PET-MAD began 32 scans, and refined the lowest, which it also tried at 24 other places. Another learned potential climbed from 32 copies of the lowest tops. DFT tried 3 of the lowest paths, and a lower one may exist. Moves between sites and conformers are taken to be faster than the step. One calculator jumped between all these structures, which is the likely cause of any warning on its trajectory's energy.", "known_errors": ["Against 15 barriers of small molecules on Ru, Rh, Ir and NiAl, derived from measurements (three are those of functionals that match molecular beams, one of them RPBE), the mean absolute error was 0.41 eV (46% of the mean size) in rev-vdW-DF2, 0.50 (55%) in r²SCAN+rVV10, 0.35 (39%) in optB88-vdW and 0.16 (18%) in RPBE. On average rev-vdW-DF2 put the 7 from the gas 0.56 eV (77%) too low, the 5 splittings on the surface 0.29 eV (31%) too low and the 3 recombinations 0.28 eV (22%) too high. In rev-vdW-DF2, 29 differences between them of over 0.2 eV (0.87 on average) were 58% off, and 86% had the right sign. So rev-vdW-DF2 missed our pass mark (0.2 eV and 25%, with differences under 50% off and 85% right in sign). RPBE met it. Trends between faces are barely tested. No measured case had a halogen, a precursor or a large ligand, or was on Mo or a silicide.", "In all 26 whole reactions that were checked against tabulated enthalpies (of metal halides, carbonyls and RuO₄), all four methods put the way from the gaseous precursor to the film too far uphill, by a mean 1.6 to 1.9 eV a molecule (47% to 57% of the mean size). Their spread doesn't show this error, and how it's shared among the steps is unknown.", "A random 162 steps were searched again on PET-MAD alone, about three times as hard and from another seed. In rev-vdW-DF2 its top was over 0.1 eV lower (about 14% of a typical barrier) in 24, and that much higher in 11. Only 10 of the lower ones were converged saddles that lead to the products, and those were at most 0.5 eV lower.", "As a test of the program alone, VASP made r²SCAN+rVV10 single points on the same structures for 1099 steps of smaller fragments without spin. Its barriers differed from our DFT code's by a mean 0.004 eV (0.6% of their mean size), and by at most 0.03."], "outcome": "The top is a saddle that was converged on DFT's forces, with a negative curvature along its mode. DFT relaxations from its two sides gave the structures before and after it. Those could stop at 0.05 eV/Å, so either may be a shelf and no true minimum.", "top_above_the_reactants_eV": {"r²SCAN+rVV10": 1.91, "optB88-vdW": 1.78, "RPBE": 2.3}, "reaction_energy_eV": {"rev-vdW-DF2": -0.17, "r²SCAN+rVV10": -0.18, "optB88-vdW": -0.17, "RPBE": 0.55, "range": "0.73 eV, 273% of their mean size (0.01 eV without RPBE)", "signs": "differ, but only by RPBE's"}, "rates": {"about": "By transition-state theory, at kT/h over the highest in free energy of the top and the two sides, with no tunnelling, diffusion or count of equivalent paths. Where two fragments meet, a constant is per site, and is to be multiplied by both coverages. The adsorbate's atoms vibrate harmonically on a rigid slab, with imaginary modes and those under 50 cm⁻¹ raised to that, which understates the entropy of what is loosely bound.", "°C": [200, 300, 400], "forward": {"rev-vdW-DF2_zero_point_change_to_the_top_eV": -0.08, "rev-vdW-DF2_prefactor_over_the_top_at_300_°C_per_s": "2.4e+12", "log10_rate_constant_per_s": {"rev-vdW-DF2": [-6.0, -2.7, -0.5], "r²SCAN+rVV10": [-7.2, -3.7, -1.3], "optB88-vdW": [-5.7, -2.5, -0.3], "RPBE": [-11.3, -7.2, -4.2], "range": [5.6, 4.7, 3.9], "range_without_RPBE": [1.5, 1.2, 1.0]}}, "backward": {"rev-vdW-DF2_zero_point_change_to_the_top_eV": -0.03, "rev-vdW-DF2_prefactor_over_the_top_at_300_°C_per_s": "5.1e+12", "log10_rate_constant_per_s": {"rev-vdW-DF2": [-7.9, -4.3], "r²SCAN+rVV10": [-9.3, -5.5, -2.7], "optB88-vdW": [-7.7, -4.1, -1.6], "RPBE": [-5.7, -2.5, -0.2], "range_without_RPBE": [1.6, 1.4, 1.1]}}}, "in_rev-vdW-DF2": {"apart": {"TiCpNCl2*": "Ti to 1 Ti; Cl to 1 Ti (×2); N to 1 Ti", "TiNCl2*": "Ti to 1 N and 4 Ti; Cl to 1 Ti (×2); N to 1 Ti", "(Cp)*": "C to 1 Ti"}, "along_the_path": {"before": {"parting_Ti1–C8_Å": 2.48, "bonded": "Ti to 1 Ti; Cl to 1 Ti (×2); N to 1 Ti"}, "top": {"eV_against_the_top_on_the_structures_mesh": 0.0, "parting_Ti1–C8_Å": 2.52, "bonded": "Ti to 1 N and 3 Ti; Cl to 1 Ti (×2); N to 1 Ti"}, "after": {"eV_against_the_top_on_the_structures_mesh": -1.42, "parting_Ti1–C8_Å": 4.02, "bonded": "Ti to 1 N and 4 Ti; C to 1 Ti (×5); Cl to 1 Ti (×2); N to 1 Ti"}}, "at_the_top": {"bonds_to_the_slab_Å": {"Ti1–N(s)": [2.35], "Ti1–Ti(s)": [2.78, 3.2, 3.41], "Cl12–Ti(s)": [2.58], "Cl13–Ti(s)": [2.72], "N14–Ti(s)": [1.83]}, "own_bonds_Å": {"C2–C4": 1.44, "C4–C6": 1.41, "Ti1–C8": 2.52, "C6–C8": 1.43, "C2–C10": 1.39, "C8–C10": 1.45, "Ti1–Cl12": 2.44, "Ti1–Cl13": 2.37, "Ti1–N14": 1.7}, "bader_charge_e": -1.2, "bader_charges_e": {"Ti1": 1.75, "C2": -0.04, "C4": -0.18, "C6": -0.06, "C8": -0.22, "C10": -0.03, "Cl12": -0.7, "Cl13": -0.68, "N14": -1.07}, "work_function_eV": {"clean": 3.17, "with_it": 4.55}, "d_band_centre_of_the_bonded_atoms_when_clean_eV": 0.79, "largest_move_of_a_slab_atom_Å": 0.23, "wavenumbers_cm-1": "61i 56 61 68 90 114 123 134 142 166 172 197 199 269 300 349 580 592 622 649 684 704 786 810 834 848 879 975 987 1021 1043 1103 1226 1311 1339 1390 1437 3040 3058 3086 3096 3126", "structure_Å": "Ti1 0.00 0.00 2.37; C2 -3.78 0.17 3.44; H3 -4.65 -0.48 3.40; C4 -3.62 1.40 2.71; H5 -4.44 1.98 2.28; C6 -2.36 1.93 3.05; H7 -1.97 2.91 2.77; C8 -1.70 1.02 3.94; H9 -0.90 1.33 4.62; C10 -2.63 -0.05 4.20; H11 -2.45 -0.90 4.85; Cl12 0.85 2.29 2.46; Cl13 1.36 -1.91 2.67; N14 -1.43 -0.77 1.87; Ti(s) -1.45 -0.51 0.06; Ti(s) 1.14 -2.13 -0.04; Ti(s) 0.30 2.07 -0.05; N(s) 0.70 -0.02 0.13"}}, "run_times": ["a search for a fragment's poses with the learned potential PET-MAD (110 atoms): 793 s on 16 vCPUs (Intel Xeon).", "a search for a step's saddles with the learned potential PET-MAD (110 atoms): 3,302 s on 16 vCPUs (AMD EPYC).", "rev-vdW-DF2 search for a saddle and its ends in our DFT code, with the learned potential PET-MAD choosing the steps, 2 runs (110 atoms): 1,298 to 4,474 s each on 16 vCPUs (Intel Xeon).", "rev-vdW-DF2 relaxation of a slab in our DFT code (96 atoms): 72 s on 16 vCPUs (Intel Xeon).", "rev-vdW-DF2 single point on a slab in our DFT code, with a search for lower electronic states, 3 runs (96 to 110 atoms): 53 to 339 s each on 16 vCPUs (AMD EPYC, Intel Xeon).", "r²SCAN+rVV10 single point on a slab in our DFT code, with a search for lower electronic states, 2 runs (96 to 110 atoms): 141 to 336 s each on 16 vCPUs (AMD EPYC, Intel Xeon).", "optB88-vdW single point on a slab in our DFT code, with a search for lower electronic states, 2 runs (96 to 110 atoms): 53 to 104 s each on 16 vCPUs (AMD EPYC, Intel Xeon).", "RPBE single point on a slab in our DFT code, with a search for lower electronic states, 2 runs (96 to 110 atoms): 48 to 125 s each on 16 vCPUs (AMD EPYC, Intel Xeon).", "searches for saddles and their ends with a learned potential, and not DFT (110 atoms): 57 s on one shared H100.", "rev-vdW-DF2 force constants of an adsorbate by finite differences in our DFT code, 3 runs (110 atoms): 411 to 817 s each on 16 vCPUs (AMD EPYC)."]}